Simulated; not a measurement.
{"formula": "MnCoPdGa", "space_group": "F-43m", "property": "optical response and colour of a metal", "method": {"name": "r²SCAN", "program": "dft", "known_error": "In our tests on 21 metals, its reflectance near 633 nm missed the measured one by 4 percentage points in the median, but by 19 to 28 in copper, TiN and AuAl₂, and in an earlier test by 38 in VN."}, "notes": ["The spectrum is that of independent particles, without local fields or spin–orbit coupling. The free electrons' damping isn't calculated, but taken as 0.1 eV. The transitions between bands are smeared by 0.1 eV, and their lifetimes, which would smooth peaks and dips, are left out.", "A reflectance is a flat surface's at normal incidence, and the colour is that of its mirror reflection in daylight. They and ε are means over polarisations. The film is free-standing and has that mean ε, and the sunlight is AM1.5G. The sphere is far smaller than the wavelength, and a value for a range is a mean over photon energy. The dip is the lowest clear local minimum from 390 to 750 nm, and its place is only rough.", "These are the figures of the magnetic order that is given, and can change much with that order. The plasma energy and colour can be far off if the moments are false.", "The lowest plasmon is taken as the first energy at which ε₁ rises through zero with an ε₂ under 2, or under 5 if that zero is sharp. The strongest peak of energy loss can lie far higher. Over 8 eV ε₁ often grazes zero, so the plasmon can be many eV wide, and another zero could have counted. Its energy hasn't been tested against measurement.", "The remaining notes are on the crystal's structure and ground state.", "r²SCAN puts the magnetic metals Cr, Fe and Co too low in energy beside many of their compounds, so one that has been made can seem unstable, most of all where that element is among its competing phases.", "r²SCAN can give a metal moments that are too large, or that the real one lacks, and can choose the wrong order."], "values": {"unscreened_plasma_energy_of_free_electrons_eV": 5.92, "lowest_plasmon_eV": 14.56, "interband_onset_eV": null, "reflectance_percent": {"450 nm": 41, "550 nm": 54, "633 nm": 51, "650 nm": 49}, "permittivity_at_633_nm": {"ε1": 8.0, "ε2": 22}, "dip_in_reflectance": {"wavelength_nm": 430, "reflectance_percent": 39}, "interband_ε2": {"0.5 eV": 15, "0.75 eV": 2.7, "1 eV": 2.6, "1.25 eV": 6.2, "1.5 eV": 12, "2 eV": 23, "3 eV": 12, "5 eV": 6.6}, "colour_CIELAB": {"L*": 78, "a*": -6, "b*": 12, "C*": 13}, "sunlight_absorbed_by_an_opaque_piece_percent": 45, "daylight_through_a_10_nm_film_percent": 23, "absorption_of_a_small_sphere_in_water_um2_per_um3": {"400 to 700 nm": 16, "700 to 1350 nm": 9.0}, "mean_interband_ε2_from_800_to_2500_nm": 5.9}, "structure": {"cell": {"a": 5.965}, "sites": [["Mn", "4a", 0, 0, 0], ["Co", "4c", 0.25, 0.25, 0.25], ["Pd", "4d", 0.75, 0.75, 0.75], ["Ga", "4b", 0.5, 0.5, 0.5]], "relaxed_in": "r²SCAN", "starting_structure": "a calculated one from the Open Quantum Materials Database"}, "ground_state": {"method": "r²SCAN", "program": "dft", "energy_above_hull_meV_per_atom": 16, "magnetic_order": "ferromagnetic"}, "notes_on_the_results": {"notes": ["The mean ε₁ first rises through zero at 1.28 eV, but with an ε₂ of 8.3 that is too damped to count as a plasmon. The lowest zero that is sharp, or has little loss, is the plasmon at 14.56 eV.", "Up to 8 eV, the mean ε₂ of the transitions between bands has local peaks of 24 at 2.0 eV, 13 at 3.4 eV and 8.7 at 6.0 eV. It is already over 1 at 0.3 eV, the lowest energy that is looked at, so no onset is given. A clear window, in which it stays under 1 just above the plasmon, is looked for only where the plasmon lies under 5 eV.", "Between 0.5 and 5 eV, a small sphere of it in water absorbs with its most prominent peak at 1.19 eV, where its cross-section for each volume is 18 μm² per μm³ and ε is −3.9 + 7.2i. By 5 eV that cross-section has risen further, to 65. The sphere's plasmon needs ε₁ near −3.5 and a small ε₂."]}, "run_times": {"this_property": ["r²SCAN single point with independent-particle optics (4 atoms, 16×16×16 k-mesh, 69 bands, k·p interpolation between the k-points, spin-polarised): 1.8 min on 4 vCPUs (AMD EPYC)."]}}